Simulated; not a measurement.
{"formula": "C6H16Cl2GeP2", "space_group": "C2/c", "property": "refractive index and optical absorption", "method": {"name": "r²SCAN+rVV10 by independent particles, moved to HSE06's gap, without excitons, local fields, phonons or spin–orbit coupling", "program": "dft", "known_error": "In our tests on three crystals of molecules or rare-gas atoms the refractive index was 6 to 9% too high, partly because their relaxed cells are denser than the measured ones."}, "notes": ["The onsets rest on HSE06's gap, which is too narrow in such crystals, and leave out excitons, which lower a real edge and so take back much of that error, or reverse it. In our two tests, that gap lay 0.3 and 0.4 eV above the measured edge of absorption.", "Coordinates of k are in the reciprocal axes of the conventional cell.", "The remaining notes are on the crystal's structure and ground state.", "In a crystal of molecules, the gap in r²SCAN+rVV10 was typically 35 to 45% narrower than by G₀W₀ in our tests."], "values": {"refractive_index_at_long_wavelengths": 1.83, "electronic_permittivity": 3.36, "refractive_index_at_589_nm": 1.88, "refractive_index_at_589_nm_by_polarisation": {"along b": 1.84, "at 33° from a": 1.86, "at 54° from c": 1.93}, "birefringence_at_long_wavelengths": 0.076, "birefringence_at_589_nm": 0.088, "abbe_number": 27, "onset_of_direct_absorption_at_1_per_μm_eV": 4.72, "onset_above_band_gap_eV": 0.04, "onset_of_direct_absorption_at_10_per_μm_eV": 4.84, "direct_absorption_at_589_nm_per_μm": 0, "efficiency_of_an_ideal_solar_cell_0.5_μm_thick_by_direct_absorption_percent": 0.0}, "structure": {"cell": {"a": 9.556, "b": 10.5, "c": 12.06, "beta": 111.23}, "sites": [["Ge", "4e", 0, 0.0139, 0.25], ["C", "8f", 0.0249, 0.2211, 0.0187], ["C", "8f", 0.0789, 0.3357, 0.2478], ["C", "8f", 0.1926, 0.3223, 0.7947], ["P", "8f", 0.109, 0.1902, 0.1759], ["H", "8f", 0.0402, 0.1381, 0.9699], ["H", "8f", 0.0818, 0.3039, 0.9994], ["H", "8f", 0.0941, 0.2418, 0.5055], ["H", "8f", 0.096, 0.4166, 0.1968], ["H", "8f", 0.1328, 0.344, 0.7011], ["H", "8f", 0.1644, 0.3403, 0.3375], ["H", "8f", 0.1536, 0.2318, 0.8179], ["H", "8f", 0.1755, 0.398, 0.8506], ["Cl", "8f", 0.2391, 0.0366, 0.4391]], "relaxed_in": "r²SCAN+rVV10", "starting_structure": "a measured one from the Crystallography Open Database"}, "ground_state": {"method": "r²SCAN+rVV10", "program": "dft", "energy_above_hull_meV_per_atom": 22, "magnetic_order": "none"}, "notes_on_the_results": {"notes": ["Every transition is moved up by 0.68 eV, which makes the least direct gap 4.71 eV, as in HSE06. The band gap in HSE06 is 4.68 eV, and without phonons nothing is absorbed between the two.", "The transition across r²SCAN+rVV10's least direct gap, at a point near k = (0.29, 0, 0.26), is weak: its Kane energy 2|p|²/m is 0.90 eV, as a mean over polarisations. That is summed over the 2 transitions within about 0.03 eV of the lowest. The first transition at that point whose mean Kane energy is 1 eV or more lies 1.20 eV higher.", "Some polarisation reaches 1 per μm at 4.71 eV, and at 4.79 eV all of them do, a spread of 0.08 eV. The first polarisation lies nearly perpendicular to the bc plane and the last at 12° from c, 88° apart.", "Up to 12 eV, the mean ε₂, smoothed by 0.1 eV, has 5 peaks, of which the lowest in energy and the most prominent are 2.6 at 5.0 eV, 5.2 at 6.3 eV, 3.1 at 8.2 eV and 4.3 at 11.8 eV."]}, "run_times": {"this_property": ["HSE06 single point with band energies (54 atoms, 12 k-points, bands at 7 k-points): 31 s on 16 vCPUs (AMD EPYC).", "r²SCAN+rVV10 single point with independent-particle optics (54 atoms, 30 k-points, 212 bands, k·p interpolation between the k-points): 28 s on 16 vCPUs (AMD EPYC).", "r²SCAN+rVV10 single point with independent-particle optics (54 atoms, 30 k-points, 1 k-point for the optics, 83 empty bands): 22 s on 16 vCPUs (Intel Xeon).", "Together these used 22 vCPU-minutes."]}}